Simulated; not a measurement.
{"formula": "La4ScIn3", "space_group": "I4/mmm", "property": "Bader charges", "method": {"name": "r²SCAN, with Bader's analysis of the density", "program": "our DFT code", "known_error": "In our tests on over 100 crystals, our DFT code's and VASP's mean charges of an element differed by 0.01 e in the median, and by about 0.3 e at most, in perchlorates, where our DFT code's match a calculation with all the electrons."}, "notes": ["Sites are numbered by element in the order of the structure's list, and are given only where an element's atoms differ by 0.05 e or more.", "A Bader charge is not an oxidation state: in a salt it's usually smaller, and in an alloy it also counts how the atoms share the space.", "Our own script averages the atoms' charges, and gives any maximum of the density on a bond between two like atoms of a non-metal or metalloid to those atoms.", "Electrons between the atoms, as in an electride, count as an atom's unless the density has a maximum there.", "The remaining notes are on the crystal's structure and ground state.", "r²SCAN can give a metal moments that are too large, or that the real one lacks, and can choose the wrong order."], "structure": {"cell": {"a": 5.028, "c": 19.251}, "sites": [["La", "8g", 0, 0.5, 0.1279], ["Sc", "2a", 0, 0, 0], ["In", "2b", 0, 0, 0.5], ["In", "4e", 0, 0, 0.2506]], "relaxed_in": "r²SCAN", "starting_structure": "a calculated one from the Alexandria database"}, "values": {"mean_charges_e": {"La": 0.87, "Sc": 0.47, "In": -1.32}, "charges_of_unlike_sites_e": {"In1": -1.88, "In2": -1.04}, "mean_basin_volumes_Å3": {"La": 27.7, "Sc": 23.1, "In": 36.6}}, "ground_state": {"method": "r²SCAN", "program": "our DFT code", "energy_above_hull_meV_per_atom": 95, "magnetic_order": "antiferromagnetic"}, "run_times": {"this_property": ["Our DFT code, r²SCAN single point with Bader charges (16 atoms, 196 k-points, spin-polarised): 68 s on 16 vCPUs (Intel Xeon)."]}}